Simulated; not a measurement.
{"formula": "RbPuMo2O8", "space_group": "P-3m1", "property": "refractive index and optical absorption", "method": {"name": "r²SCAN by independent particles, moved to HSE06's gap, without excitons, local fields, phonons or spin–orbit coupling", "program": "dft", "known_error": "In our test on PbTe, whose gap spin–orbit coupling nearly closes, this method falsely made it a solar cell of 28% efficiency."}, "notes": ["Spin–orbit coupling, which is left out, splits a partly filled f shell, and may change the gap and this spectrum markedly.", "The onsets share the error of HSE06's gap. We have no test on such magnets, and in our tests on four magnetic dioxides of actinides HSE06 missed the measured gap by 0.3 eV on average.", "The remaining notes are on the crystal's structure and ground state.", "A partly filled 5f shell has several states in r²SCAN, and a calculation can end in one that is up to 0.1 eV per atom above the lowest, with another gap and another ranking of the magnetic orders.", "r²SCAN puts the filled 5f levels of plutonium too high and the empty ones too low, so the real gap may be much wider than r²SCAN's, as it was by 1.5 to 2 eV in our tests of three dioxides.", "The ground state's two gaps alone don't show whether spin–orbit coupling has inverted the bands.", "With spin–orbit coupling a gap in r²SCAN is usually too narrow, unless the bands are inverted, so it needn't be nearer the real one than the gap without.", "r²SCAN can choose the wrong magnetic order, or give one to a crystal that really has none."], "caution": "Some of these results are doubtful; see the notes after them.", "values": {"refractive_index_at_long_wavelengths": 1.86, "electronic_permittivity": 3.45, "refractive_index_at_589_nm": 1.95, "refractive_index_at_589_nm_by_polarisation": {"across c": 1.96, "along c": 1.92}, "birefringence_at_long_wavelengths": 0.001, "birefringence_at_589_nm": 0.042, "abbe_number": null, "onset_of_direct_absorption_at_1_per_μm_eV": 2.71, "onset_above_band_gap_eV": 0.16, "onset_of_direct_absorption_at_10_per_μm_eV": 2.96, "direct_absorption_at_589_nm_per_μm": 0, "efficiency_of_an_ideal_solar_cell_0.5_μm_thick_by_direct_absorption_percent": 8.5}, "structure": {"cell": {"a": 5.98, "c": 7.904}, "sites": [["Rb", "1a", 0, 0, 0], ["Pu", "1b", 0, 0, 0.5], ["Mo", "2d", "1/3", "2/3", 0.2348], ["O", "2d", "1/3", "2/3", 0.017], ["O", "6i", 0.1706, 0.8294, 0.3093]], "relaxed_in": "r²SCAN", "starting_structure": "a calculated one from the Alexandria database"}, "ground_state": {"method": "r²SCAN", "program": "dft", "energy_above_hull_meV_per_atom": 31, "magnetic_order": "ferromagnetic", "kind_of_order_is_decided_in_this_method": false}, "notes_on_the_results": {"notes": ["Spin–orbit coupling takes much of r²SCAN's gap, so this spectrum, which lacks it, may be far from the real one.", "Every transition is moved up by 1.78 eV, which makes the least direct gap 2.57 eV, as in HSE06. The band gap in HSE06 is 2.55 eV, and without phonons nothing is absorbed between the two.", "The transition across r²SCAN's least direct gap, at A, is forbidden or nearly so: its Kane energy 2|p|²/m is under 0.01 eV. No transition at that point up to 3.0 eV higher has a mean Kane energy of 1 eV.", "Some polarisation reaches 1 per μm at 2.70 eV, and at 2.92 eV all of them do, a spread of 0.22 eV. By axis, it is first reached at 2.70 eV across c and 2.92 eV along c.", "Up to 10 eV, the mean ε₂, smoothed by 0.1 eV, has peaks of 1.3 at 3.1 eV, 1.7 at 4.3 eV, 5.6 at 7.0 eV and 4.7 at 9.6 eV.", "The mean index rises by 0.1220 from 656 to 486 nm, for an Abbe number of 7.8, which doesn't count, since the crystal absorbs at or near those wavelengths.", "Sunlight (AM1.5G) offers 5.6 mA/cm² above the band gap of 2.55 eV, of which a film 500 nm thick on a mirror, with no reflection at its front, absorbs 4.1. With only the radiative loss of a perfect absorber with that gap, a film's efficiency would be 8.5%. That is as uncertain as the absorption near the edge.", "The shift exceeds the gap that it corrects, so the strength of the absorption near the edge is uncertain. Where that absorption is strong, the index is uncertain too, even at long wavelengths. In a magnet one shift for all transitions is crude, and those within an ion's own shell, which colour many such crystals, are missing. With Pu, spin–orbit coupling could lower the edge by anything from almost nothing to about 1.2 eV, and no value from this spectrum is corrected for that. If p, d or f levels of Pu form a band edge, spin–orbit coupling mixes them, which can brighten a weak or forbidden transition, though not one that parity forbids, and can shrink the spread between polarisations. r²SCAN misplaces the f levels of Pu, so the transitions from or to them are unreliable.", "The remaining notes are on the crystal's structure and ground state.", "The ground state's moments on plutonium are the spins alone, without the orbital moments that spin–orbit coupling brings. The real moments on plutonium, and their order, may be quite different, or they may vanish.", "The magnetic order is undecided, since the lowest states are too close to rank with confidence."]}, "run_times": {"this_property": ["HSE06 single point with band energies, 2 runs (12 atoms, 36 k-points, bands at 3 k-points, spin-polarised): 1.8 to 3.8 min each on 16 vCPUs (Intel Xeon).", "PBEsol+U single point, 2 runs (12 atoms, 18 k-points, spin-polarised): 11 to 13 s each on 4 vCPUs (Intel Xeon).", "PBEsol+U search for the lowest filling of the orbitals (12 atoms, 18 k-points, spin-polarised, light settings): 91 s on 4 vCPUs (Intel Xeon).", "r²SCAN single point with independent-particle optics, 2 runs (12 atoms, 288 k-points, spin-polarised): 16 s (1 k-point for the optics, 40 empty bands) and 4.1 min (70 empty bands, k·p interpolation between the k-points) on 16 vCPUs.", "Together these used 2.8 vCPU-hours."]}}